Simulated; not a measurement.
{"formula": "LiC5H3O2N4·2H2O", "space_group": "P1", "property": "refractive index and optical absorption", "method": {"name": "r²SCAN+rVV10 by independent particles, moved to HSE06's gap, without excitons, local fields, phonons or spin–orbit coupling", "program": "dft", "known_error": "In our tests on 54 crystals with direct gaps over 1.2 eV, it missed the refractive index measured below the gap by 3% on average, while Abbe numbers were about a quarter too high, and absorption near the edge was often only half the measured."}, "notes": ["Local fields would lower the index and the absorption most for light polarised perpendicular to its chains.", "Coordinates of k are in the reciprocal axes of the conventional cell.", "The remaining notes are on the crystal's structure and ground state.", "The gap in r²SCAN+rVV10 is typically 20 to 30% too narrow, by our tests."], "caution": "Some of these results are doubtful; see the notes after them.", "structure": {"cell": {"a": 4.434, "b": 5.44, "c": 8.351, "alpha": 105.48, "beta": 103.2, "gamma": 94.7}, "sites": [["Li", "1a", -0.0038, 0.0018, 0.0005], ["C", "1a", 0.1162, 0.6483, 0.5011], ["C", "1a", 0.2314, 0.6192, 0.7643], ["C", "1a", 0.7942, 0.9838, 0.5326], ["C", "1a", 0.93, 0.7681, 0.264], ["C", "1a", 0.9769, 0.822, 0.6062], ["O", "1a", 0.3772, 0.2153, 0.166], ["O", "1a", 0.6456, 0.1468, 0.6044], ["O", "1a", 0.7402, 0.2554, 0.9455], ["O", "1a", 0.8858, 0.7556, 0.1067], ["N", "1a", 0.0528, 0.8007, 0.7713], ["N", "1a", 0.1019, 0.6138, 0.3342], ["N", "1a", 0.2767, 0.5209, 0.6047], ["N", "1a", 0.7877, 0.9469, 0.3617], ["H", "1a", 0.3025, 0.3752, 0.2219], ["H", "1a", 0.3364, 0.5517, 0.8715], ["H", "1a", 0.4111, 0.3791, 0.5733], ["H", "1a", 0.4986, 0.2528, 0.0886], ["H", "1a", 0.6471, 0.0503, 0.2973], ["H", "1a", 0.6917, 0.2129, 0.8187], ["H", "1a", 0.8249, 0.4414, 0.993]], "relaxed_in": "r²SCAN+rVV10", "starting_structure": "a measured one from the Crystallography Open Database"}, "values": {"refractive_index_at_long_wavelengths": 1.73, "electronic_permittivity": 3.0, "refractive_index_at_589_nm": 1.77, "refractive_index_at_589_nm_by_polarisation": {"at 44° from a": 1.46, "at 22° from c": 1.88, "at 36° from b": 1.94}, "birefringence_at_long_wavelengths": 0.425, "birefringence_at_589_nm": 0.481, "abbe_number": 23, "onset_of_direct_absorption_at_1_per_μm_eV": 4.46, "onset_above_band_gap_eV": 0.17, "onset_of_direct_absorption_at_10_per_μm_eV": 4.49, "direct_absorption_at_589_nm_per_μm": 0, "efficiency_of_an_ideal_solar_cell_0.5_μm_thick_by_direct_absorption_percent": 0.0}, "ground_state": {"method": "r²SCAN+rVV10", "program": "dft", "energy_above_hull_meV_per_atom": 81, "magnetic_order": "none"}, "notes_on_the_results": {"notes": ["Every transition is moved up by 0.80 eV, which makes the least direct gap 4.46 eV, as in HSE06. The band gap in HSE06 is 4.29 eV, and without phonons nothing is absorbed between the two.", "The transition across r²SCAN+rVV10's least direct gap, at the zone-boundary point k = (0, 0.5, −0.5), is weak: its Kane energy 2|p|²/m is 0.97 eV, as a mean over polarisations. The first transition at that point whose mean Kane energy is 1 eV or more lies 1.14 eV higher. But absorption is strong just above that gap, so the transition across the least direct gap doesn't describe the edge.", "Some polarisation reaches 1 per μm at 4.46 eV, but from 5.19 to 5.43 eV none does, and only at 5.67 eV do they all. The first polarisation lies at 43° from a and the last at 37° from b, 72° apart. In between, the strongest absorption falls back to 0.00 per μm, at 5.19 eV.", "Up to 11 eV, the mean ε₂, smoothed, has 6 peaks, of which the lowest in energy and the most prominent are 3.7 at 4.8 eV, 5.3 at 5.6 eV, 3.7 at 6.5 eV and 1.8 at 7.5 eV.", "A weaker band lies below the main absorption, and the onset at 1 per μm may be either's.", "The onsets share the error of HSE06's gap. In our tests on crystals other than halides to which it gave 4 to 6 eV, HSE06 missed 14 measured band gaps by 0.4 eV on average, nearly always too narrow, and 28 edges of absorption by as much, either way.", "The remaining notes are on the crystal's structure and ground state.", "Its volume ends 5% smaller than in the measured structure from which it began. The calculation leaves out thermal and zero-point expansion."]}, "run_times": {"this_property": ["HSE06 single point with band energies (21 atoms, 36 k-points, bands at 5 k-points): 21 s on 16 vCPUs (AMD EPYC).", "r²SCAN+rVV10 single point with independent-particle optics, 2 runs (21 atoms, 105 k-points): 18 s (1 k-point for the optics, 32 empty bands) and 67 s (49 empty bands) on 16 vCPUs (AMD EPYC).", "Together these used 28 vCPU-minutes."]}}